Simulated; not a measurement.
{"formula": "TlInSe2", "space_group": "I4/mcm", "property": "an insulator's gap by GW with its levels iterated, and r²SCAN's screening held", "method": {"name": "evGW₀, starting from the crystal as relaxed in r²SCAN+rVV10", "program": "VASP 6.6.1; our DFT code", "as_run": ["evGW₀, by VASP on top of our DFT code's G₀W₀, on the structure that r²SCAN+rVV10 relaxed in our DFT code, without spin–orbit coupling or phonons. The levels in G are iterated, while the orbitals and the screening stay r²SCAN's."], "by_quantity": ["band gap, least direct gap: evGW₀"], "in_general": "The quasiparticle levels are put back into the Green's function until they reproduce themselves, while the orbitals and the screening stay r²SCAN's. That suits s and p semiconductors, and fails where r²SCAN's bands are poor. Spin–orbit coupling and phonons are left out. On nine simple solids it missed measured gaps, with phonons' effect removed, by 0.1 eV on average and 0.4 at worst. Our DFT code calculates the first step and VASP the further cycles. Our own scripts extrapolate the first step in plane waves and k-points, add the cycles' change, and interpolate onto denser bands."}, "notes": ["evGW₀, by VASP on top of our DFT code's G₀W₀, on the structure that r²SCAN+rVV10 relaxed in our DFT code, without spin–orbit coupling or phonons. The levels in G are iterated, while the orbitals and the screening stay r²SCAN's.", "Spin–orbit coupling on In and Tl can narrow the gap by tenths of an eV or more where their p or d states form a band edge, above all a degenerate one."], "values": {"band_gap_by_evGW₀_in_eV": 1.63, "least_direct_gap_by_evGW₀_in_eV": 1.63}, "structure": {"cell": {"a": 8.06, "c": 6.859}, "sites": [["Tl", "4a", 0, 0, 0.25], ["In", "4b", 0, 0.5, 0.25], ["Se", "8h", 0.1736, 0.6736, 0]], "relaxed_in": "r²SCAN+rVV10", "starting_structure": "a measured one from the Crystallography Open Database"}, "notes_on_the_results": {"notes": ["Band gap by evGW₀: 1.63 eV, direct, at the zone-boundary point k = (1, 0, 0). Here k is in the reciprocal axes of the conventional cell.", "Between the two edge states r²SCAN gives a gap of 0.95 eV, one step of GW from it gives 1.55 and evGW₀ gives 1.63.", "One step keeps only the share Z of the correction, 0.77 at the top and 0.81 at the bottom, and iterating the levels restores part of the rest.", "Convergence: the first step is our DFT code's, extrapolated in its k-mesh and basis, with a remainder that is fitted to higher cutoffs in small cells. What the cycles add to it is VASP's, on 8 k-points with the screening cut off at 100 eV. The numerical error is about ±0.09 eV, its largest part from the first step's extrapolations."], "on_the_method": {"caveats": ["The numerical error is about ±0.09 eV, its largest part from the first step's extrapolations."], "uncertainty_of_the_calculation": {"band gap": "0.09 eV"}}}, "run_times": {"this_calculation": ["Our DFT code, G₀W₀@r²SCAN quasiparticle energies with their ground state, 4 runs (8 atoms): from 44 s (4 k-points, 564 bands, 100 eV screening cutoff) to 4.8 min (32 k-points, 564 bands, 100 eV screening cutoff) on 4 vCPUs (Intel Xeon), summing to 12 min.", "Our DFT code, G₀W₀@r²SCAN quasiparticle energies with their ground state, 2 runs (8 atoms): 2.4 min (4×4×4 k-mesh, 564 bands, 100 eV screening cutoff) and 7.6 min (4 k-points, 2,195 bands, 260 eV screening cutoff) on 16 vCPUs (AMD EPYC)."]}}